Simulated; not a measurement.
{"formula": "La8RhIrPt2", "space_group": "P2/m", "property": "Bader charges", "method": {"name": "r²SCAN, with Bader's analysis of the density", "program": "our DFT code", "known_error": "In our tests on over 100 crystals, our DFT code's and VASP's mean charges of an element differed by 0.01 e in the median, and by about 0.3 e at most, in perchlorates, where our DFT code's match a calculation with all the electrons."}, "notes": ["A Bader charge is not an oxidation state: in a salt it's usually smaller, and in an alloy it also counts how the atoms share the space.", "Our own script averages the atoms' charges, and gives any maximum of the density on a bond between two like atoms of a non-metal or metalloid to those atoms.", "Electrons between the atoms, as in an electride, count as an atom's unless the density has a maximum there.", "The values leave out spin–orbit coupling."], "structure": {"cell": {"a": 6.531, "b": 8.722, "c": 6.998, "beta": 91.87}, "sites": [["La", "2m", 0.3779, 0, 0.2502], ["La", "2n", 0.3753, 0.5, 0.2505], ["La", "4o", 0.13, 0.2501, 0.7711], ["Rh", "1a", 0, 0, 0], ["Ir", "1b", 0, 0.5, 0], ["Pt", "2l", 0.5, 0.2496, 0.5]], "relaxed_in": "r²SCAN", "starting_structure": "a calculated one from the Alexandria database"}, "values": {"mean_charges_e": {"La": 1.14, "Rh": -2.19, "Ir": -2.42, "Pt": -2.26}, "mean_basin_volumes_Å3": {"La": 30.0, "Rh": 37.1, "Ir": 39.5, "Pt": 40.9}}, "ground_state": {"method": "r²SCAN", "program": "our DFT code", "energy_above_hull_meV_per_atom": 52, "magnetic_order": "none"}, "run_times": {"this_property": ["Our DFT code, r²SCAN single point with Bader charges (12 atoms, 224 k-points): 25 s on 16 vCPUs (AMD EPYC)."]}}